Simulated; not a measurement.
{"subject": "A step of wet etching: the Ge–Si bond of Ge(SiH₃)₃–SiH₃, attacked in water by H₃O⁺ (hydrolysis), with 3 further water molecules", "context": "The cluster is a free molecule that stands for one site of SiGe, with no lattice to hold it. The etchant is met in acid baths. Clusters and etchants are crossed systematically, so this needn't be a workable etch, and one step's rate isn't a film's etch rate.", "cluster_smiles": "[SiH3][Ge:1]([SiH3])([SiH3])[SiH3:2]", "etchant_smiles": "[OH3+:3]", "numbered_atoms": "1 is the centre, 2 leaves it, and 3 or an atom like it attacks. Protons on N, O, S and halogens are free to move, so the names are of the starting forms.", "total_charge": 1, "method": {"search": "A learned potential (OrbMol-v2), with a correction for the solvent that we fitted to DFT, searched at random for the complexes, intermediates and saddles, with protons passing directly or by way of the other molecules. It kept only paths on which the named etchant breaks the named bond, though a water may bind the centre too, and which leave the cluster's other bonds whole. So an attack by another of the molecules, on another bond or on a capping group may be faster. Most of that search ran on a quicker network that we taught to copy the potential, which then refined the lowest. All structures are closed shells, so no path by way of radicals, or of the solid's own electrons and holes, was searched.", "structures_and_vibrations": "B3LYP-D4 in PySCF, in a C-PCM continuum of water with SMD's radii (but at least 2 Å for metals), then converged the lowest candidates, followed each saddle downhill to both its ends by relaxations in short steps, and gave the vibrations, by differences of its forces. Its basis is def2-SVP on H to F, and def2-TZVP on heavier atoms without the main groups' f functions, with diffuse functions on N, chalcogens and halogens. Every structure, vibration and energy here is from DFT or beyond. ", "energies": "Final energies are single points by PySCF, in the def2-TZVPD basis with density fitting, in SMD's continuum of water at 25 °C, with SMD18's radii for Br and I and at least 2 Å for each metal. Elements past Kr have def2's scalar-relativistic core potentials, and there is no other relativity, no spin–orbit coupling and no counterpoise correction. The second continuum is C-PCM, with 1.2 times the van der Waals radii (1.32 Å for H, and at least 2.4 Å for metals) and no surface tensions. The values in a vacuum are on the same structures. There most ions with two or more negative charges don't bind their last electrons, which only the basis holds in. CCSD(T) is a composite estimate of its basis limit in a vacuum, with ωB97M-V's solvation energy added: Hartree–Fock in quadruple zeta, MP2's correlation extrapolated from triple and quadruple zeta (both by PySCF), and Psi4's DLPNO-CCSD(T) less its local MP2 in triple zeta, with its normal cut-offs, but for a tight one on pairs and looser ones on triples. The bases are jun-cc-pV(n+d)Z for H, B to F and Al to Cl, cc-pwCVnZ for the d block, and aug-cc-pwCVnZ less its highest diffuse shell for the heavier p block, with core potentials from Cu on. The d block's outer cores and the heavier p block's d shells are correlated, and other cores are frozen. On 14 small reactions of ours, the local approximation was 0.014 eV (0.6% of their mean size) from canonical CCSD(T) on average, and at most 0.04 eV (3%), and bound every complex a little too weakly.", "charges_and_bond_orders": "Charges, Wiberg's bond orders (both in intrinsic atomic orbitals) and frontier levels are ωB97M-V's in SMD. Atoms are numbered by their lines in that point's own structure, and angles are in degrees.", "free_energies": "A free energy adds to each method's energy the zero-point and thermal terms of a rigid rotor and harmonic oscillator, with Grimme's free-rotor entropy for soft modes, at 1 mol/L. Each state is the lowest arrangement that was found for it, with no symmetry number or entropy of conformers, so values are for one bond. Changes of conformer and of hydrogen bonds, the moves of protons away from an intermediate's centre or within the reactants' and products' complexes, and a metal's uptake of water are all taken to be fast.", "barriers_and_rates": "The barrier is the largest rise in free energy along the path, from the separate reactants, their complex, or any intermediate that is reached before that rise's top. B3LYP-D4, with estimated thermal terms, judges which minima off the path are so reached. But where such a minimum seemed deep enough to raise the barrier, and its way in lay within about 30 kJ/mol of that top, ωB97M-V at 25 °C settles it for all methods. Every method's barrier is along the path that is lowest by ωB97M-V, which needn't be its own lowest. Rates are Eyring's, with no tunnelling or recrossing. The continuum is that of pure water at 25 °C at every temperature, which is a rough stand-in for a hot or concentrated bath, and its own entropy is counted in the energy. Bringing molecules together costs a gas's entropy here, so a barrier from the separate reactants probably grows too fast with temperature, by roughly 15 kJ/mol in 100 K, and these rates give no reliable activation energy."}, "known_errors": "These calculations missed their check against measurements, in every method. On 31 measured rates of molecules in water, ωB97M-V's barriers are 13 kJ/mol (17%) off on average, which is over a hundredfold in rate. It orders 49 of 53 clearly different pairs of molecules' rates rightly, but its differences are about as far off as the measured ones are large. Against 19 etch rates of Si, Ge and their compounds, each taken as one site's barrier, it's 27 kJ/mol (30%) off, and orders only 16 of 21 clear pairs rightly, so it doesn't predict selectivities. Its 22 activation energies are 30 kJ/mol (51%) too low on average. No molecule tested an oxidation, fluoride's attack on Si, or any bond of Si or Ge but Si–O, and nothing tested HfO₂, ZrO₂, a low-k film or any III–V compound but AlN. For bonds of Ge, ωB97M-V rightly makes SiGe slower than Si in TMAH, but with a barrier 40 kJ/mol (46%) too high. That of Ge in H₂O₂ is 57 (83%) too high, which wrongly makes it slower than Si there, though it really etches far faster. Water's own path also runs in such a bath, so a barrier above water's doesn't mean that this etchant slows the step. In our own tests, three new searches in place of the one, with an earlier and less thorough way of following them up, moved 102 barriers by 4 kJ/mol (6%) on average, 13 of them by over 10, and by at most 26. Converging and vibrating the structures again in a triple-zeta basis on every atom moved 21 smaller cases' barriers by 1.2 kJ/mol (1.4%) on average, and by at most 4. The forces leave out the grid's response. Adding it, on a finer grid, moved 34 structures' free energies by 0.3 kJ/mol on average (0.4% of a typical barrier), and by at most 3.", "separate_reactants": {"about": "The zero of every level is the cluster alone at 1 mol/L, and the etchant together with its waters at 1 mol/L, each in the continuum.", "cluster": {"centre": "Ge2", "centre's_charge": -0.31, "centre's_neighbours": [{"atoms": "Ge2–Si5", "group": "SiH₃, which leaves", "length_ang": 2.39, "bond_order": 0.98, "charge": 0.46}, {"atoms": "Ge2–Si1", "group": "SiH₃", "length_ang": 2.391, "bond_order": 0.98, "charge": 0.46, "angle_from_the_leaving_atom": 109}, {"atoms": "Ge2–Si3", "group": "SiH₃", "length_ang": 2.39, "bond_order": 0.98, "charge": 0.46, "angle_from_the_leaving_atom": 110}, {"atoms": "Ge2–Si4", "group": "SiH₃", "length_ang": 2.39, "bond_order": 0.98, "charge": 0.46, "angle_from_the_leaving_atom": 110}], "highest_filled_eV": -9.599, "lowest_empty_eV": 0.896}, "etchant_with_its_waters": {"molecules": "H₃O⁺ + 3 H₂O", "highest_filled_eV": -12.24, "imaginary_modes_counted_as_real_per_cm": ["30i"]}}, "mechanism": "dissociative: the bond breaks before the new group binds", "lowest_path_found": [{"point": "the reactants' complex", "molecules": "GeSi₄H₁₂ + H₃O⁺ + 3 H₂O", "free_energy_at_25_C_kJ_per_mol": {"ωB97M-V": 34.4, "PBE0-D3(BJ)": 30.1, "r²SCAN-D4": 35.2, "LC-ωPBE-D3(BJ)": 31.5, "ωB97M-V in C-PCM": 46.0}, "energy_without_thermal_terms_by_ωB97M-V_kJ_per_mol": -22.8, "centre": "Ge2", "centre's_charge": -0.31, "centre's_neighbours": [{"atoms": "Ge2–Si5", "group": "SiH₃, which leaves", "length_ang": 2.392, "bond_order": 0.98, "charge": 0.45}, {"atoms": "Ge2–Si1", "group": "SiH₃", "length_ang": 2.391, "bond_order": 0.98, "charge": 0.46, "angle_from_the_leaving_atom": 109}, {"atoms": "Ge2–Si3", "group": "SiH₃", "length_ang": 2.393, "bond_order": 0.98, "charge": 0.46, "angle_from_the_leaving_atom": 109}, {"atoms": "Ge2–Si4", "group": "SiH₃", "length_ang": 2.391, "bond_order": 0.99, "charge": 0.46, "angle_from_the_leaving_atom": 111}], "imaginary_modes_counted_as_real_per_cm": ["96i"]}, {"point": "saddle 1", "what": "Between the two ends of its descents, Ge2–Si5 breaks, H23 moves from O6 to O7 and H26 moves from O7 to Si5.", "unstable_mode_per_cm": "1173i", "that_mode_mostly_changes": ["O7–H26", "Si5–H26"], "free_energy_at_25_C_kJ_per_mol": {"ωB97M-V": 211.8, "PBE0-D3(BJ)": 206.4, "r²SCAN-D4": 200.6, "LC-ωPBE-D3(BJ)": 216.8, "ωB97M-V in C-PCM": 208.1}, "energy_without_thermal_terms_by_ωB97M-V_kJ_per_mol": 163.2, "centre": "Ge2", "centre's_charge": -0.11, "centre's_neighbours": [{"atoms": "Ge2–Si5", "group": "SiH₄, which leaves", "length_ang": 2.66, "bond_order": 0.48, "charge": 0.58}, {"atoms": "Ge2–Si1", "group": "SiH₃", "length_ang": 2.403, "bond_order": 0.96, "charge": 0.5, "angle_from_the_leaving_atom": 114}, {"atoms": "Ge2–Si3", "group": "SiH₃", "length_ang": 2.4, "bond_order": 0.96, "charge": 0.5, "angle_from_the_leaving_atom": 108}, {"atoms": "Ge2–Si4", "group": "SiH₃", "length_ang": 2.412, "bond_order": 0.93, "charge": 0.49, "angle_from_the_leaving_atom": 86}], "other_changing_bonds": [{"atoms": "Si5–H26", "length_ang": 1.786, "bond_order": 0.39}, {"atoms": "O7–H26", "length_ang": 1.499, "bond_order": 0.19}]}, {"point": "intermediate 1", "what": "an intermediate with the bond broken and nothing in its place", "molecules": "GeSi₃H₉⁺ + SiH₄ + 4 H₂O", "free_energy_at_25_C_kJ_per_mol": {"ωB97M-V": 156.1, "PBE0-D3(BJ)": 174.2, "r²SCAN-D4": 169.4, "LC-ωPBE-D3(BJ)": 174.2, "ωB97M-V in C-PCM": 155.0}, "energy_without_thermal_terms_by_ωB97M-V_kJ_per_mol": 101.8, "centre": "Ge2", "centre's_charge": 0.12, "centre's_neighbours": [{"atoms": "Ge2–Si5", "group": "SiH₄, which leaves", "length_ang": 3.111, "bond_order": 0.17, "charge": 0.76}, {"atoms": "Ge2–Si1", "group": "SiH₃", "length_ang": 2.411, "bond_order": 0.96, "charge": 0.51, "angle_from_the_leaving_atom": 91}, {"atoms": "Ge2–Si3", "group": "SiH₃", "length_ang": 2.413, "bond_order": 0.96, "charge": 0.48, "angle_from_the_leaving_atom": 89}, {"atoms": "Ge2–Si4", "group": "SiH₃", "length_ang": 2.412, "bond_order": 0.95, "charge": 0.52, "angle_from_the_leaving_atom": 113}]}, {"point": "saddle 2", "what": "Between the two ends of its descents, Ge2–O7 forms.", "unstable_mode_per_cm": "109i", "that_mode_mostly_changes": ["Ge2–O7"], "free_energy_at_25_C_kJ_per_mol": {"ωB97M-V": 177.9, "PBE0-D3(BJ)": 195.7, "r²SCAN-D4": 191.4, "LC-ωPBE-D3(BJ)": 199.7, "ωB97M-V in C-PCM": 177.7}, "energy_without_thermal_terms_by_ωB97M-V_kJ_per_mol": 122.3, "centre": "Ge2", "centre's_charge": 0.22, "centre's_neighbours": [{"atoms": "Ge2–Si5", "group": "SiH₄, which leaves", "length_ang": 3.437, "bond_order": 0.1, "charge": 0.7}, {"atoms": "Ge2–Si1", "group": "SiH₃", "length_ang": 2.403, "bond_order": 0.96, "charge": 0.51, "angle_from_the_leaving_atom": 94}, {"atoms": "Ge2–Si3", "group": "SiH₃", "length_ang": 2.426, "bond_order": 0.95, "charge": 0.47, "angle_from_the_leaving_atom": 84}, {"atoms": "Ge2–Si4", "group": "SiH₃", "length_ang": 2.402, "bond_order": 0.96, "charge": 0.51, "angle_from_the_leaving_atom": 114}, {"atoms": "Ge2–O7", "group": "OH₂", "length_ang": 2.625, "bond_order": 0.13, "charge": -0.78, "hydrogen_bonds_accepted": 0, "angle_from_the_leaving_atom": 59}]}, {"point": "the products' complex", "molecules": "GeSi₃H₁₁O⁺ + SiH₄ + 3 H₂O", "free_energy_at_25_C_kJ_per_mol": {"ωB97M-V": 56.0, "PBE0-D3(BJ)": 71.2, "r²SCAN-D4": 65.0, "LC-ωPBE-D3(BJ)": 65.9, "ωB97M-V in C-PCM": 57.7}, "energy_without_thermal_terms_by_ωB97M-V_kJ_per_mol": 2.6, "centre": "Ge2", "centre's_charge": 0.26, "centre's_neighbours": [{"atoms": "Ge2–Si5", "group": "SiH₄, which leaves", "length_ang": 4.363, "bond_order": 0, "charge": 0.57}, {"atoms": "Ge2–Si1", "group": "SiH₃", "length_ang": 2.402, "bond_order": 0.97, "charge": 0.46}, {"atoms": "Ge2–Si3", "group": "SiH₃", "length_ang": 2.401, "bond_order": 0.97, "charge": 0.47}, {"atoms": "Ge2–Si4", "group": "SiH₃", "length_ang": 2.407, "bond_order": 0.97, "charge": 0.45}, {"atoms": "Ge2–O9", "group": "OH₂", "length_ang": 1.933, "bond_order": 0.59, "charge": -0.67, "hydrogen_bonds_accepted": 0}]}], "barrier": {"at_25_C_kJ_per_mol": {"ωB97M-V": 211.8, "PBE0-D3(BJ)": 206.4, "r²SCAN-D4": 200.6, "LC-ωPBE-D3(BJ)": 216.8, "ωB97M-V in C-PCM": 208.1}, "range_over_the_methods_kJ_per_mol": 16.2, "that_range_as_percent_of_ωB97M-V's_barrier": 8, "by_ωB97M-V_it_runs": "from the separate reactants to saddle 1", "its_parts_by_ωB97M-V_kJ_per_mol": {"energy_in_a_vacuum": 107.2, "the_continuum": 56.0, "zero_point_energy": -4.5, "thermal_enthalpy": -0.1, "minus_T_times_entropy": 53.2}, "the_same_rise_by_the_structures'_B3LYP-D4_kJ_per_mol": 207.6}, "rates": [{"celsius": 25, "barrier_by_ωB97M-V_kJ_per_mol": 211.8, "log10_of_the_rate_per_second_with_1_mol_per_L_of_etchant": {"ωB97M-V": -24.3, "PBE0-D3(BJ)": -23.4, "r²SCAN-D4": -22.3, "LC-ωPBE-D3(BJ)": -25.2, "ωB97M-V in C-PCM": -23.7}, "log10_of_the_dilute_rate_constant_from_the_separate_reactants_by_ωB97M-V_L_per_mol_s": -24.3}, {"celsius": 80, "barrier_by_ωB97M-V_kJ_per_mol": 221.3, "log10_of_the_rate_per_second_with_1_mol_per_L_of_etchant": {"ωB97M-V": -19.9, "PBE0-D3(BJ)": -19.1, "r²SCAN-D4": -18.2, "LC-ωPBE-D3(BJ)": -20.6, "ωB97M-V in C-PCM": -19.3}}, {"celsius": 160, "barrier_by_ωB97M-V_kJ_per_mol": 234.7, "log10_of_the_rate_per_second_with_1_mol_per_L_of_etchant": {"ωB97M-V": -15.3, "PBE0-D3(BJ)": -14.7, "r²SCAN-D4": -14.0, "LC-ωPBE-D3(BJ)": -15.9, "ωB97M-V in C-PCM": -14.9}}], "another_path": {"mechanism": "direct: no adduct of the new group was found to lie on the path", "points": ["the reactants' complex", {"point": "saddle 3", "what": "Between the two ends of its descents, Ge2–O9 forms, Ge2–Si5 breaks and H30 moves from O9 to Si5.", "unstable_mode_per_cm": "1154i", "that_mode_mostly_changes": ["O9–H30", "Si5–H30"], "free_energy_at_25_C_kJ_per_mol": {"ωB97M-V": 212.0, "PBE0-D3(BJ)": 209.4, "r²SCAN-D4": 203.4, "LC-ωPBE-D3(BJ)": 216.3, "ωB97M-V in C-PCM": 210.5}, "energy_without_thermal_terms_by_ωB97M-V_kJ_per_mol": 163.3, "centre": "Ge2", "centre's_charge": -0.12, "centre's_neighbours": [{"atoms": "Ge2–Si5", "group": "SiH₃, which leaves", "length_ang": 2.66, "bond_order": 0.48, "charge": 0.59}, {"atoms": "Ge2–Si1", "group": "SiH₃", "length_ang": 2.418, "bond_order": 0.92, "charge": 0.48, "angle_from_the_leaving_atom": 85}, {"atoms": "Ge2–Si3", "group": "SiH₃", "length_ang": 2.399, "bond_order": 0.96, "charge": 0.49, "angle_from_the_leaving_atom": 113}, {"atoms": "Ge2–Si4", "group": "SiH₃", "length_ang": 2.399, "bond_order": 0.96, "charge": 0.49, "angle_from_the_leaving_atom": 108}, {"atoms": "Ge2–O9", "group": "OH₂", "length_ang": 3.13, "bond_order": 0.06, "charge": -0.76, "hydrogen_bonds_accepted": 1, "angle_from_the_leaving_atom": 62}, {"atoms": "Ge2–H30", "group": "H", "length_ang": 1.867, "bond_order": 0.37, "charge": 0.15, "angle_from_the_leaving_atom": 42}], "other_changing_bonds": [{"atoms": "Si5–H30", "length_ang": 1.793, "bond_order": 0.38}, {"atoms": "O9–H30", "length_ang": 1.515, "bond_order": 0.18}]}, "the products' complex"], "barrier_at_25_C_kJ_per_mol": {"ωB97M-V": 212.0, "PBE0-D3(BJ)": 209.4, "r²SCAN-D4": 203.4, "LC-ωPBE-D3(BJ)": 216.3, "ωB97M-V in C-PCM": 210.5}}, "net_reaction": {"about": "That bond's reaction with the neutral reagent, between separate molecules in the continuum with no explicit water, each at 1 mol/L but for water, which is pure. Against eight measured equilibria, ωB97M-V's net reactions are 28 kJ/mol (109%) too favourable for the four in which HF replaces a borate's OH, and 6 (47%) off on average for the rest.", "smiles": "O + [SiH3][Ge]([SiH3])([SiH3])[SiH3] >> [OH][Ge]([SiH3])([SiH3])[SiH3] + [SiH4]", "free_energy_at_25_C_kJ_per_mol": {"ωB97M-V": 16.4, "PBE0-D3(BJ)": 32.1, "r²SCAN-D4": 20.3, "LC-ωPBE-D3(BJ)": 28.1, "CCSD(T)": 25.6, "ωB97M-V in C-PCM": 15.9}, "energy_without_thermal_terms_by_ωB97M-V_kJ_per_mol": 36.0}, "other_saddles_or_held_points": {"about": "These are the structures' own B3LYP-D4 energies, with no thermal terms, above the reactants' complex. None is on the paths above.", "list": [{"between": ["the reactants' complex", "a side reaction's product"], "is_a_saddle": true, "energy_kJ_per_mol": 168.7, "changing_bonds_ang": ["Ge–Si 2.64", "Ge–H 1.87", "Si–O 2.92", "O–H 1.50"]}]}, "starts_in_the_search": 9881, "series": ["Ge–SiH₃, with H or SiH₃ on the centre, in which what changes is the number of SiH₃ groups on the centre", "Ge–SiH₃, with OH or SiH₃ on the centre, in which what changes is the number of SiH₃ groups on the centre", "Ge–SiH₃, with F or SiH₃ on the centre, in which what changes is the number of SiH₃ groups on the centre", "Ge–SiH₃, with SiH₃ or OSiH₃ on the centre, in which what changes is the number of OSiH₃ groups on the centre", "Ge(SiH₃)₃–SiH₃ with each etchant"], "structures_ang": {"the separate cluster": ["Si 1.268 1.819 0.888", "Ge 0.002 -0.004 -0.002", "Si 0.537 -2.006 1.189", "Si -2.330 0.462 0.237", "Si 0.527 -0.278 -2.317", "H 2.724 1.554 0.752", "H 0.945 3.075 0.163", "H 0.954 2.010 2.329", "H 1.985 -2.316 1.057", "H 0.217 -1.847 2.632", "H -0.244 -3.152 0.654", "H -2.687 1.705 -0.496", "H -3.142 -0.658 -0.306", "H -2.676 0.644 1.672", "H -0.240 -1.415 -2.892", "H 1.978 -0.551 -2.487", "H 0.184 0.956 -3.072"], "the reactants' complex": ["Si -2.847 -1.677 0.946", "Ge -0.499 -1.800 0.507", "Si 0.362 -3.864 1.356", "Si -0.117 -1.725 -1.852", "Si 0.598 0.007 1.627", "O 1.164 4.076 1.036", "O 2.438 1.296 -1.831", "O 0.576 2.966 -1.213", "O -1.785 1.957 -1.033", "H -3.576 -2.739 0.205", "H -3.372 -0.353 0.519", "H -3.112 -1.843 2.399", "H 0.118 -3.958 2.819", "H 1.825 -3.955 1.113", "H -0.299 -5.017 0.690", "H 1.341 -1.710 -2.140", "H -0.717 -2.922 -2.497", "H -0.729 -0.512 -2.455", "H -0.179 1.264 1.483", "H 1.957 0.222 1.064", "H 0.732 -0.302 3.075", "H 1.500 3.447 1.695", "H -0.343 2.526 -1.128", "H 1.863 4.744 0.946", "H 2.261 0.793 -2.643", "H 2.600 0.624 -1.149", "H 0.825 3.388 -0.315", "H 1.280 2.263 -1.449", "H -1.968 1.606 -0.145", "H -1.898 1.197 -1.627"], "saddle 1": ["Si 0.121 -1.457 -2.673", "Ge -1.455 -0.968 -0.926", "Si -1.637 -2.544 0.875", "Si -3.570 -0.161 -1.761", "Si -1.146 1.448 0.146", "O 1.395 -0.115 2.912", "O 1.272 -0.479 0.272", "O 2.937 1.580 -0.394", "O 2.870 2.124 2.366", "H 1.019 -2.549 -2.230", "H -0.643 -1.874 -3.873", "H 0.894 -0.226 -2.960", "H -2.534 -3.632 0.418", "H -0.294 -3.080 1.197", "H -2.219 -1.858 2.054", "H -4.332 -1.378 -2.135", "H -4.284 0.600 -0.711", "H -3.324 0.689 -2.949", "H -2.173 1.262 1.189", "H -1.646 2.160 -1.048", "H 0.076 2.089 0.676", "H 1.940 0.709 2.841", "H 1.327 -0.447 1.271", "H 1.935 -0.740 3.420", "H 1.908 0.212 -0.043", "H -0.100 0.017 -0.073", "H 3.807 1.390 -0.782", "H 2.530 2.231 -0.990", "H 2.407 2.961 2.523", "H 2.919 2.037 1.388"], "intermediate 1": ["Si 1.727 0.935 -1.885", "Ge 0.533 -1.134 -1.561", "Si 1.780 -3.198 -1.610", "Si -1.809 -1.249 -2.128", "Si 1.033 -0.987 1.506", "O -0.947 1.984 3.437", "O -1.118 1.479 -0.460", "O -1.682 -0.026 1.726", "O 0.096 3.257 1.222", "H 0.914 1.830 -2.735", "H 1.996 1.525 -0.554", "H 3.005 0.597 -2.559", "H 1.261 -4.082 -0.538", "H 1.542 -3.795 -2.946", "H 3.219 -2.914 -1.408", "H -1.983 -2.438 -2.996", "H -2.176 -0.014 -2.855", "H -2.588 -1.400 -0.880", "H 1.031 0.420 1.921", "H 0.352 -1.971 2.363", "H 2.379 -1.442 1.096", "H -1.328 1.228 2.928", "H -1.758 1.948 -1.014", "H -1.708 2.444 3.821", "H -0.667 2.181 0.076", "H 0.205 -1.025 0.176", "H -1.669 0.478 0.875", "H -2.468 -0.591 1.695", "H -0.225 2.863 2.071", "H 1.052 3.096 1.216"], "saddle 2": ["Si -1.397 1.681 2.129", "Ge 0.474 0.236 1.701", "Si 1.127 -1.148 3.583", "Si 2.234 0.699 0.132", "Si -1.486 -2.453 0.840", "O -0.829 2.554 -1.913", "O -0.820 0.167 -0.582", "O 0.382 -1.205 -2.672", "O 0.796 1.337 -3.756", "H -2.607 0.830 2.190", "H -1.501 2.695 1.058", "H -1.143 2.318 3.445", "H -0.095 -1.694 4.221", "H 1.871 -0.278 4.528", "H 1.991 -2.250 3.096", "H 3.455 0.980 0.927", "H 1.863 1.861 -0.702", "H 2.423 -0.521 -0.685", "H -2.721 -1.700 1.125", "H -0.308 -1.548 1.174", "H -1.323 -3.611 1.746", "H -1.683 2.789 -2.306", "H -0.894 1.059 -1.008", "H -0.284 2.208 -2.663", "H -0.421 -0.396 -1.284", "H -1.337 -2.828 -0.579", "H -0.156 -1.842 -3.168", "H 1.183 -1.692 -2.419", "H 0.527 1.354 -4.687", "H 0.681 0.402 -3.471"], "the products' complex": ["Si -1.327 -1.953 2.010", "Ge -1.455 -0.280 0.292", "Si -2.633 -0.908 -1.704", "Si -1.844 1.957 1.088", "Si 1.707 -3.073 -0.825", "O 2.048 0.687 1.352", "O 1.882 3.127 0.065", "O 0.799 1.666 -2.023", "O 0.369 -0.209 -0.346", "H -0.177 -1.649 2.897", "H -2.594 -1.885 2.779", "H -1.170 -3.298 1.408", "H -2.224 -2.272 -2.115", "H -2.321 0.065 -2.779", "H -4.084 -0.882 -1.396", "H -3.244 2.047 1.570", "H -1.625 2.918 -0.021", "H -0.906 2.249 2.199", "H 0.327 -3.117 -1.364", "H 2.514 -2.076 -1.568", "H 1.678 -2.732 0.617", "H 1.248 3.761 0.437", "H 2.050 1.621 1.033", "H 1.684 0.718 2.251", "H 1.044 0.067 0.382", "H 2.700 3.635 -0.063", "H 1.239 2.286 -1.393", "H 1.463 1.463 -2.700", "H 0.520 0.479 -1.097", "H 2.330 -4.412 -0.987"], "saddle 3": ["Si -0.537 -0.029 -3.490", "Ge -0.155 0.248 -1.119", "Si -2.025 -0.635 0.098", "Si 0.827 2.395 -0.691", "Si 1.803 -1.520 -1.457", "O 0.132 1.081 2.964", "O -1.779 2.415 1.485", "O 0.364 -3.120 2.138", "O 1.398 -0.716 1.422", "H 0.748 -0.038 -4.228", "H -1.355 1.141 -3.897", "H -1.279 -1.290 -3.720", "H -1.819 -0.552 1.558", "H -2.170 -2.051 -0.321", "H -3.218 0.138 -0.322", "H 1.268 2.524 0.714", "H 1.989 2.523 -1.605", "H -0.192 3.416 -1.028", "H 2.738 -0.617 -2.156", "H 1.006 -2.362 -2.374", "H 2.474 -2.351 -0.436", "H -1.674 3.380 1.502", "H 0.755 1.745 3.295", "H -0.544 1.594 2.459", "H -0.153 -3.474 1.397", "H -2.661 2.263 1.860", "H 0.920 -0.024 1.963", "H 1.038 -3.796 2.311", "H 1.046 -1.593 1.729", "H 1.054 -0.693 -0.053"]}, "run_times": ["search by a learned potential (OrbMol-v2) plus a model of solvation (30 atoms): 1,026 s on 32 vCPUs (Intel Xeon).", "convergence of saddles, with the descents to their ends, by B3LYP-D4 in C-PCM water, in PySCF, 3 runs (30 atoms): 1,165 to 4,353 s each on 16 vCPUs (AMD EPYC).", "relaxation of the lowest candidates by B3LYP-D4 in C-PCM water, in PySCF, 4 runs (30 atoms): 154 to 677 s each on 16 vCPUs (AMD EPYC, Intel Xeon).", "vibrations by B3LYP-D4 in C-PCM water, in PySCF, 6 runs (30 atoms): 650 to 931 s each on 32 vCPUs (AMD EPYC, Intel Xeon).", "search by a learned potential (OrbMol-v2) plus a model of solvation, 3 runs (13 to 17 atoms): 30 to 310 s each on 16 vCPUs (AMD EPYC).", "relaxation of the lowest candidates by B3LYP-D4 in C-PCM water, in PySCF (17 atoms): 152 s on 8 vCPUs (AMD EPYC).", "vibrations by B3LYP-D4 in C-PCM water, in PySCF, 2 runs (15 to 17 atoms): 193 to 336 s each on 16 vCPUs (AMD EPYC).", "relaxation of the lowest candidates by B3LYP-D4 in C-PCM water, in PySCF, 4 runs (3 to 15 atoms): 15 to 122 s each on 4 vCPUs (AMD EPYC).", "vibrations by B3LYP-D4 in C-PCM water, in PySCF, 3 runs (3 to 13 atoms): 7 to 149 s each on 4 vCPUs (AMD EPYC, Intel Xeon).", "search by a learned potential (OrbMol-v2) plus a model of solvation, 2 runs (3 to 5 atoms): 10 to 16 s each on 4 vCPUs (AMD EPYC).", "def2-TZVPD single points in PySCF, in four functionals in SMD water, and in ωB97M-V also in C-PCM and a vacuum, 11 runs (3 to 30 atoms): 18 to 1,171 s each on 4 vCPUs (AMD EPYC)."]}